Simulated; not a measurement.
{"formula": "KTlWS4", "space_group": "P2_1/m", "property": "effective masses", "method": {"name": "r²SCAN+rVV10 without spin–orbit coupling or phonons, as the bare bands' conductivity masses, averaged over each edge's carriers at 300 K", "program": "The DFT code and BoltzTraP2 26.3.1", "known_error": "In our tests against HSE06 with spin–orbit coupling, r²SCAN's mean masses were 8% off for the electrons of 12 semiconductors and 13% off for the holes of nine, which were mostly too light."}, "notes": ["A carrier's mass is the harmonic mean over directions.", "The distance to the next band is the least at one k-point, among the states within 0.1 eV of the edge.", "Spin–orbit coupling on its heavy atoms can change the masses markedly.", "Coordinates of k are in the reciprocal axes of the conventional cell.", "The remaining notes are on the crystal's structure and ground state.", "The gap in r²SCAN+rVV10 is typically 20 to 30% too narrow, by our tests."], "values": {"electron_mass_mₑ": 1.1, "electron_masses_by_direction_mₑ": {"along b": 0.6, "at 17° from a": 1.3, "at 17° from the normal to the ab plane": 5.6}, "electron_density_of_states_mass_mₑ": 1.7, "effective_density_of_conduction_states_at_300_K_per_cm3": 5.4e+19, "conduction_bottom_at": "Γ", "distance_to_the_next_conduction_band_eV": 0.17, "hole_mass_mₑ": 1.3, "hole_masses_by_direction_mₑ": {"along b": 0.6, "at 2° from a": 1.5, "at 2° from the normal to the ab plane": 27}, "hole_density_of_states_mass_mₑ": 2.4, "effective_density_of_valence_states_at_300_K_per_cm3": 9.1e+19, "valence_top_at": "zone-boundary point k = (0.5, 0, 0)", "distance_to_the_next_valence_band_eV": 0.02}, "structure": {"cell": {"a": 6.555, "b": 6.828, "c": 9.319, "beta": 110.28}, "sites": [["K", "2e", 0.1998, 0.25, 0.0124], ["Tl", "2e", 0.3246, 0.25, 0.5882], ["W", "2e", 0.8191, 0.25, 0.2234], ["S", "2e", 0.5724, 0.25, 0.3327], ["S", "2e", 0.6714, 0.25, 0.9718], ["S", "4f", -0.0298, 0.006, 0.6996]], "relaxed_in": "r²SCAN+rVV10", "starting_structure": "a calculated one from the Alexandria database"}, "ground_state": {"method": "r²SCAN+rVV10", "program": "dft", "energy_above_hull_meV_per_atom": 9, "magnetic_order": "none"}, "run_times": {"this_property": ["r²SCAN+rVV10 single point with band energies, 5 runs (14 atoms, 24 k-points): from 11 s (bands at 48 k-points) to 23 s (bands at 320 k-points) on 16 vCPUs (Intel Xeon), summing to 91 s.", "BoltzTraP2, band interpolation and Boltzmann transport (14 atoms, 7 bands, 548 irreducible k-points): 4 s on 4 vCPUs (AMD EPYC).", "Together these used 25 vCPU-minutes."]}}